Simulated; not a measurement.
{"formula": "NpSe2BrCl", "space_group": "P-1", "property": "relaxed structure and formation energy", "method": {"name": "r²SCAN+rVV10", "program": "dft", "known_error": "On compounds of Pa to Cm in our tests, with or without rVV10, it missed over 50 measured formation enthalpies by 0.07 to 0.08 eV per atom and 147 volumes by 2.2% on average."}, "notes": ["A learned potential took the relaxation's first steps, and DFT finished it. No distortion of lower symmetry was looked for, except any that an order of spins or orbitals brings, so the crystal may be unstable against one.", "The values with spin–orbit coupling rest on a further run, with no atom moved and the spins started along c. All the others leave it out. With Pa to Cm we haven't tested the coupling's effect on the formation energy against measurement, and it can differ much between functionals and between programs.", "The hull is built from a list of measured and predicted phases of these elements, in the same method. Most of those were relaxed by a learned potential and then loosely by DFT, which in a few left the potential's cell as it was.", "In our tests the cohesive energies of Th to Cm missed by up to 1 eV per atom.", "A label such as Se1 counts that element's sites, in the structure's order.", "Our list of phases has no other structure of this formula, so none was compared.", "A partly filled 5f shell has several states in r²SCAN, and a calculation can end in one that is up to 0.1 eV per atom above the lowest, with another gap and another ranking of the magnetic orders.", "The moments on neptunium are the spins alone, without the orbital moment, which opposes the spin and is usually as large or larger. The real moments on neptunium, and their order, may be quite different, or they may vanish.", "Neptunium has no stable isotope, so this crystal is radioactive.", "Its gap is called direct or indirect in the zone of the magnetic cell, which is twice as large as the crystal's primitive cell and folds its bands. r²SCAN puts the filled 5f levels of neptunium too high and the empty ones too low, so the real gap may be much wider than r²SCAN's, as it was by 1.5 to 2 eV in our tests of three dioxides.", "r²SCAN+rVV10 can choose the wrong magnetic order, or give one to a crystal that really has none."], "structure": {"cell": {"a": 6.892, "b": 7.5, "c": 7.211, "alpha": 66, "beta": 70.07, "gamma": 63.32}, "sites": [["Np", "2i", 0.1415, 0.2034, 0.5005], ["Se", "2i", 0.0648, 0.599, 0.1692], ["Se", "2i", 0.26, 0.4548, 0.6336], ["Br", "2i", 0.4168, 0.8343, 0.7625], ["Cl", "2i", 0.1674, 0.9825, 0.2665]], "relaxed_in": "r²SCAN+rVV10", "before_relaxation": {"source": "a calculated one from the Open Quantum Materials Database", "space_group": "P-1", "cell": {"a": 7.076, "b": 7.292, "c": 7.773, "alpha": 67.97, "beta": 69.43, "gamma": 62.03}, "sites": [["Np", "2i", 0.1457, 0.1987, 0.4987], ["Se", "2i", 0.072, 0.59, 0.1894], ["Se", "2i", 0.2485, 0.463, 0.6271], ["Br", "2i", 0.4208, 0.8393, 0.7421], ["Cl", "2i", 0.161, 0.9755, 0.2792]]}}, "values": {"formation_energy_eV_per_atom": -1.465, "energy_above_hull_meV_per_atom": 64, "cohesive_energy_eV_per_atom": 4.09, "band_gap_eV": 0.84, "gap_is_direct": false, "least_direct_gap_eV": 0.87, "density_g_per_cm3": 5.68, "volume_Å3_per_atom": 29.85, "magnetic_order": "antiferromagnetic", "kind_of_order_is_decided_in_this_method": true, "net_moment_μB_per_formula_unit": 0.0, "formation_energy_with_spin_orbit_eV_per_atom": -1.448, "band_gap_with_spin_orbit_eV": 0.86, "dimensions_of_bonding": 2, "is_polar": false, "nearest_neighbours_Å": {"Se–Se": 2.32, "Np–Cl": 2.72, "Np–Br": 2.88}, "neighbours": {"Np": "2 Cl at 2.72 and 2.76 Å, 2 Br at 2.88 and 2.94 Å and 4 Se (1 at 2.91, 1 at 2.92 and 2 at 2.93 Å)", "Se1": "1 Se at 2.32 Å and 2 Np at 2.91 and 2.93 Å", "Se2": "1 Se at 2.32 Å and 2 Np at 2.92 and 2.93 Å", "Br": "2 Np at 2.88 and 2.94 Å (101° apart)", "Cl": "2 Np at 2.72 and 2.76 Å (103° apart)"}, "shortest_distances_of_other_pairs_Å": {"Np–Np": 3.97}, "lowest_mixture_of_other_formulas": [{"formula": "NpBr3", "space_group": "P6_3/m", "share_of_atoms": 0.267, "formation_energy_eV_per_atom": -1.952, "structure_is_from": "the Materials Project"}, {"formula": "NpCl3", "space_group": "P6_3/m", "share_of_atoms": 0.267, "formation_energy_eV_per_atom": -2.533, "structure_is_from": "the Materials Project"}, {"formula": "Np2Se5", "space_group": "P4_2/nmc", "share_of_atoms": 0.233, "formation_energy_eV_per_atom": -1.431, "structure_is_from": "the Materials Project"}, {"formula": "Se", "share_of_atoms": 0.233}], "energy_above_that_mixture_meV_per_atom": 64}, "notes_on_the_results": {"notes": ["Through its 4 Se, 2 Br and 2 Cl, Np shares a face with 1 Np, and edges with 2 Np.", "The strongest bonds, judged by their lengths, form layers, and the shortest contact between those is Se–Br at 3.52 Å.", "The formation energy is relative to α-Np, trigonal Se, solid Br₂ and Cl₂ molecules."]}, "run_times": {"relaxation_and_ground_state": ["The learned potential PET-OMat, first guess at the structure, which DFT may not use (10 atoms): 8 s on 4 vCPUs (AMD EPYC).", "r²SCAN+rVV10 single point, 30 runs (spin-polarised): from 35 s (10 atoms, 48 k-points, light settings) to 9.8 min (20 atoms, 72 k-points, light settings) on 16 vCPUs, summing to 98 min.", "r²SCAN+rVV10 relaxation, 6 runs (spin-polarised): from 5.3 min (10 atoms, 72 k-points, 5 steps) to 38 min (10 atoms, 60 k-points, 21 steps) on 16 vCPUs (Intel Xeon), summing to 95 min.", "r²SCAN+rVV10 single point with band energies, 3 runs (20 atoms, spin-polarised): from 6.5 min (24 k-points, bands at 15 k-points) to 19 min (72 k-points, bands at 15 k-points) on 16 vCPUs (Intel Xeon), summing to 42 min.", "r²SCAN+rVV10+SOC single point with band energies (20 atoms, 24 k-points, bands at 15 k-points): 68 min on 16 vCPUs (Intel Xeon).", "Together these used 81 vCPU-hours."]}}